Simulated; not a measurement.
{"series": "Displacing Al, bonded to 4 Sb, in AlSb (zinc blende structure)", "what_changes": "the kick's direction (indexed in cubic axes)", "about": "These values are gathered from the members' own records, and the series may have further members that aren't given here. A pair of members is compared in the methods that have both. The methods disagree on it if two put it in opposite orders, each by more than any stated margin, and it's otherwise too close to tell if one is within that margin. Signs are counted likewise. A percentage is null where the mean size is within the margin. Agreement between methods doesn't show that they're right.", "quantities": [{"quantity": "the threshold displacement energy for any lasting damage, in eV", "methods_and_checks": ["Molecular dynamics in r²SCAN, in VASP, from rest, in cells of about 140 to 200 atoms. The damage may be among any of the crystal's elements, and not only the struck one. In tetrahedral semiconductors this method passed its check against measurements. It sets r²SCAN's least threshold for a vacancy and an interstitial, over 10 to 16 directions, against one study's least threshold for each atom, as measured by irradiation with electrons: Si in Si, 10.4 against 12.9 eV (−19%, Loferski and Rappaport, Phys. Rev. 111, 432 (1958)); Ge in Ge, 9.52 against 14.5 eV (−34%, Loferski and Rappaport, Phys. Rev. 111, 432 (1958)); C in diamond, 31.1 against 35 eV (−11%, Phys. Rev. B 14, 3690 (1976)); C in SiC (3C), 18 against 21 eV (−14%, Limoge, C. R. Physique 9, 370 (2008)); As in GaAs, 10.4 against 10 eV (+4%, Barry et al., IEEE Trans. Nucl. Sci. 37, 1726 (1990)); P in InP, 10.4 against 8 eV (+30%, Massarani and Bourgoin, Phys. Rev. B 34, 2470 (1986)); Ga in GaN, 23.7 against 19 eV (+25%, IEEE Trans. Nucl. Sci. (2002)). The median error is 19%, against a pass mark of 25%. Of the 13 pairs whose measured values differ by a factor of 1.5 or more, 11 are in the right order, against a mark of 80%, and the error in their log ratios is 32% of those ratios' size, against a mark of 50%. Our rule for an empty site was changed after InP's first results had been seen. That is 7 of the 14 atoms that were planned, and the rest were left out for their cost and their little use in chips. Indium in InP wasn't among them, as its two measurements disagree (3 to 4 eV, and 6.7), but our 10.4 eV is at least 55% over both, and with 6.7 the pairs' order would just miss its mark. Our damage may be among any element and has to last only a picosecond or less, whereas a measurement is put down to one element, and sees only defects that last far longer."], "members": [{"member": "about 3° off [1 0 0], 53° from pointing at a bonded neighbour", "r²SCAN": 13.7, "PBEsol": 12.5}, {"member": "about 3° off [1 1 1], 3° from pointing at a bonded neighbour", "r²SCAN": 12.5}, {"member": "about 3° off [−1 −1 −1], 68° from pointing at a bonded neighbour", "note": "At 24.8 eV the interstitial went so far that it ends nearer a periodic image of its vacancy than the vacancy itself.", "r²SCAN": 23.7}, {"member": "about 3° off [1 1 0], 38° from pointing at a bonded neighbour", "note": "The damage at 11.9 eV lies in a narrow window, since the next stronger kick that was tried, 14.3 eV, left none.", "r²SCAN": 11.4}, {"member": "random direction 1, along [−1 1 0.2], 43° from pointing at a bonded neighbour", "r²SCAN": 9.52}, {"member": "random direction 2, along [−1 0.15 0.55], 46° from pointing at a bonded neighbour", "r²SCAN": 19.7}, {"member": "random direction 3, along [−1 −0.72 0.65], 11° from pointing at a bonded neighbour", "r²SCAN": 18.0}, {"member": "random direction 4, along [0.34 0.92 −1], 49° from pointing at a bonded neighbour", "r²SCAN": 7.24}, {"member": "random direction 5, along [0.27 −0.77 1], 48° from pointing at a bonded neighbour", "r²SCAN": 9.52}, {"member": "random direction 6, along [1 1 0.17], 28° from pointing at a bonded neighbour", "r²SCAN": 15.0}]}, {"quantity": "the threshold displacement energy for a vacancy and an interstitial, in eV", "methods_and_checks": ["Molecular dynamics in r²SCAN, in VASP, from rest, in cells of about 140 to 200 atoms. The damage may be among any of the crystal's elements, and not only the struck one. In tetrahedral semiconductors this method passed its check against measurements. It sets r²SCAN's least threshold for a vacancy and an interstitial, over 10 to 16 directions, against one study's least threshold for each atom, as measured by irradiation with electrons: Si in Si, 10.4 against 12.9 eV (−19%, Loferski and Rappaport, Phys. Rev. 111, 432 (1958)); Ge in Ge, 9.52 against 14.5 eV (−34%, Loferski and Rappaport, Phys. Rev. 111, 432 (1958)); C in diamond, 31.1 against 35 eV (−11%, Phys. Rev. B 14, 3690 (1976)); C in SiC (3C), 18 against 21 eV (−14%, Limoge, C. R. Physique 9, 370 (2008)); As in GaAs, 10.4 against 10 eV (+4%, Barry et al., IEEE Trans. Nucl. Sci. 37, 1726 (1990)); P in InP, 10.4 against 8 eV (+30%, Massarani and Bourgoin, Phys. Rev. B 34, 2470 (1986)); Ga in GaN, 23.7 against 19 eV (+25%, IEEE Trans. Nucl. Sci. (2002)). The median error is 19%, against a pass mark of 25%. Of the 13 pairs whose measured values differ by a factor of 1.5 or more, 11 are in the right order, against a mark of 80%, and the error in their log ratios is 32% of those ratios' size, against a mark of 50%. Our rule for an empty site was changed after InP's first results had been seen. That is 7 of the 14 atoms that were planned, and the rest were left out for their cost and their little use in chips. Indium in InP wasn't among them, as its two measurements disagree (3 to 4 eV, and 6.7), but our 10.4 eV is at least 55% over both, and with 6.7 the pairs' order would just miss its mark. Our damage may be among any element and has to last only a picosecond or less, whereas a measurement is put down to one element, and sees only defects that last far longer."], "members": [{"member": "about 3° off [1 0 0], 53° from pointing at a bonded neighbour", "r²SCAN": 13.7}, {"member": "about 3° off [1 1 1], 3° from pointing at a bonded neighbour", "r²SCAN": 12.5}, {"member": "about 3° off [−1 −1 −1], 68° from pointing at a bonded neighbour", "note": "At 24.8 eV the interstitial went so far that it ends nearer a periodic image of its vacancy than the vacancy itself.", "r²SCAN": 23.7}, {"member": "about 3° off [1 1 0], 38° from pointing at a bonded neighbour", "note": "The damage at 11.9 eV lies in a narrow window, since the next stronger kick that was tried, 14.3 eV, left none.", "r²SCAN": 23.7}, {"member": "random direction 1, along [−1 1 0.2], 43° from pointing at a bonded neighbour", "r²SCAN": 9.52}, {"member": "random direction 2, along [−1 0.15 0.55], 46° from pointing at a bonded neighbour", "r²SCAN": 19.7}, {"member": "random direction 3, along [−1 −0.72 0.65], 11° from pointing at a bonded neighbour", "r²SCAN": 18.0}, {"member": "random direction 4, along [0.34 0.92 −1], 49° from pointing at a bonded neighbour", "r²SCAN": 7.24}, {"member": "random direction 5, along [0.27 −0.77 1], 48° from pointing at a bonded neighbour", "r²SCAN": 9.52}, {"member": "random direction 6, along [1 1 0.17], 28° from pointing at a bonded neighbour", "r²SCAN": 16.4}]}, {"quantity": "the energy stored in the relaxed damage that the weakest damaging kick leaves, in eV", "methods_and_checks": ["Single points in VASP, without spin, on the damage that r²SCAN's molecular dynamics left, relaxed in r²SCAN. The members' damage may be of different kinds. These energies haven't been checked against measurements."], "members": [{"member": "about 3° off [1 0 0], 53° from pointing at a bonded neighbour", "r²SCAN": 4.79, "PBEsol": 3.81, "RPBE": 3.86, "HSE06": 5.3}, {"member": "about 3° off [1 1 1], 3° from pointing at a bonded neighbour", "r²SCAN": 4.65, "PBEsol": 3.82, "RPBE": 3.89, "HSE06": 4.94}, {"member": "about 3° off [−1 −1 −1], 68° from pointing at a bonded neighbour", "note": "At 24.8 eV the interstitial went so far that it ends nearer a periodic image of its vacancy than the vacancy itself.", "r²SCAN": 4.77, "PBEsol": 3.8, "RPBE": 3.85, "HSE06": 5.26}, {"member": "about 3° off [1 1 0], 38° from pointing at a bonded neighbour", "note": "The damage at 11.9 eV lies in a narrow window, since the next stronger kick that was tried, 14.3 eV, left none.", "r²SCAN": 2.58, "PBEsol": 2.24, "RPBE": 2.25, "HSE06": 2.66}, {"member": "random direction 1, along [−1 1 0.2], 43° from pointing at a bonded neighbour", "r²SCAN": 4.64, "PBEsol": 3.81, "RPBE": 3.88, "HSE06": 4.93}, {"member": "random direction 2, along [−1 0.15 0.55], 46° from pointing at a bonded neighbour", "r²SCAN": 4.64, "PBEsol": 3.81, "RPBE": 3.88, "HSE06": 4.93}, {"member": "random direction 3, along [−1 −0.72 0.65], 11° from pointing at a bonded neighbour", "r²SCAN": 4.35, "PBEsol": 3.49, "RPBE": 3.51, "HSE06": 4.84}, {"member": "random direction 4, along [0.34 0.92 −1], 49° from pointing at a bonded neighbour", "r²SCAN": 4.64, "PBEsol": 3.82, "RPBE": 3.89, "HSE06": 4.93}, {"member": "random direction 5, along [0.27 −0.77 1], 48° from pointing at a bonded neighbour", "r²SCAN": 4.65, "PBEsol": 3.82, "RPBE": 3.89, "HSE06": 4.93}, {"member": "random direction 6, along [1 1 0.17], 28° from pointing at a bonded neighbour", "r²SCAN": 2.57, "PBEsol": 2.24, "RPBE": 2.25, "HSE06": 2.66}], "agreement": {"margin": 0.2, "all methods": {"on_each_member's_sign": {"agree": 10, "disagree": 0}, "on_each_pair's_order": {"agree": 18, "disagree": 0, "too_close_to_tell": 27}}, "PBEsol against r²SCAN": {"on_each_member's_sign": {"agree": 10, "disagree": 0}, "on_each_pair's_order": {"agree": 23, "disagree": 0, "too_close_to_tell": 22}, "mean_difference": -0.762, "mean_absolute_difference_as_percent_of_the_mean_size": 18.0, "mean_absolute_difference_in_changes_between_members_as_percent_of_their_mean_size": 28.4}, "RPBE against r²SCAN": {"on_each_member's_sign": {"agree": 10, "disagree": 0}, "on_each_pair's_order": {"agree": 23, "disagree": 0, "too_close_to_tell": 22}, "mean_difference": -0.713, "mean_absolute_difference_as_percent_of_the_mean_size": 16.9, "mean_absolute_difference_in_changes_between_members_as_percent_of_their_mean_size": 27.3}, "HSE06 against r²SCAN": {"on_each_member's_sign": {"agree": 10, "disagree": 0}, "on_each_pair's_order": {"agree": 18, "disagree": 0, "too_close_to_tell": 27}, "mean_difference": 0.31, "mean_absolute_difference_as_percent_of_the_mean_size": 7.3, "mean_absolute_difference_in_changes_between_members_as_percent_of_their_mean_size": 21.0}}}]}